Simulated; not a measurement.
{"formula": "BaGa4O7", "space_group": "C2/c", "property": "Bader charges", "method": {"name": "r²SCAN, with Bader's analysis of the density", "program": "our DFT code", "known_error": "In our tests on over 100 crystals, our DFT code's and VASP's mean charges of an element differed by 0.01 e in the median, and by about 0.3 e at most, in perchlorates, where our DFT code's match a calculation with all the electrons."}, "notes": ["A Bader charge is not an oxidation state: in a salt it's usually smaller, and in an alloy it also counts how the atoms share the space.", "Our own script averages the atoms' charges, and gives any maximum of the density on a bond between two like atoms of a non-metal or metalloid to those atoms.", "The remaining notes are on the crystal's structure and ground state.", "The gap in r²SCAN is typically 20 to 30% too narrow, by our tests."], "structure": {"cell": {"a": 13.663, "b": 9.41, "c": 5.786, "beta": 104.59}, "sites": [["Ba", "4e", 0, 0.1914, 0.25], ["Ga", "8f", 0.1211, 0.4362, 0.7788], ["Ga", "8f", 0.1736, 0.0871, 0.7945], ["O", "4e", 0, 0.4774, 0.25], ["O", "8f", 0.1221, 0.0367, 0.0458], ["O", "8f", 0.1274, 0.2585, 0.6693], ["O", "8f", 0.1861, 0.4401, 0.1078]], "relaxed_in": "r²SCAN", "starting_structure": "a calculated one from the Materials Project"}, "values": {"mean_charges_e": {"Ba": 1.65, "Ga": 1.94, "O": -1.35}, "mean_basin_volumes_Å3": {"Ba": 25.4, "Ga": 9.0, "O": 16.9}}, "ground_state": {"method": "r²SCAN", "program": "our DFT code", "energy_above_hull_meV_per_atom": 23, "magnetic_order": "none"}, "notes_on_the_results": {"notes": ["The remaining notes are on the crystal's structure and ground state.", "The crystal lies 23 meV per atom above another structure of this formula, one built by analogy with a form of BaFe₄O₇, in space group P6_3/m."]}, "run_times": {"this_property": ["Our DFT code, r²SCAN single point with Bader charges (24 atoms, 112 k-points): 17 s on 16 vCPUs (AMD EPYC)."]}}